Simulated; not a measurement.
{"formula": "Ni2MnGeO6", "space_group": "R3", "property": "band gap and magnetic moments under pressure", "method": {"name": "r²SCAN+U (U = 2.4 eV on Ni and 1.7 eV on Mn), from cells of slightly less and more volume with the shape and atoms relaxed, at 0 K", "program": "dft", "known_error": "In our tests of r²SCAN on nine mostly stiff crystals without moments, the gap's dE/d ln V was on average 1.0 eV from the measured one and its dE/dP 7 meV per GPa, though a soft crystal's error per GPa can be many times that, and those tests say nothing of a magnet's slopes."}, "notes": ["The remaining notes are on the crystal's structure and ground state.", "In our tests on oxides, the gap in r²SCAN with a U missed measured ones by 0.5 eV on average, and was about as often too wide as too narrow.", "r²SCAN+U can choose the wrong magnetic order, or give one to a crystal that really has none."], "caution": "The crystal's structure or ground state is in some doubt; see the notes after the results.", "structure": {"cell": {"a": 4.963, "c": 13.244}, "sites": [["Ni", "3a", 0, 0, 0], ["Ni", "3a", 0, 0, 0.4997], ["Mn", "3a", 0, 0, 0.204], ["Ge", "3a", 0, 0, 0.7065], ["O", "9b", 0.0462, 0.3471, 0.7729], ["O", "9b", 0.0485, 0.6997, 0.2742]], "relaxed_in": "r²SCAN+U (U = 2.4 eV on Ni and 1.7 eV on Mn)", "starting_structure": "a calculated one from the Alexandria database"}, "values": {"gap_slope_with_pressure_meV_per_GPa": 15.7, "gap_slope_with_log_volume_eV": -3.43, "least_direct_gap_slope_with_log_volume_eV": -4.19, "log_moment_slope_with_log_volume": 0.51, "hydrostatic_bulk_modulus_GPa": 218}, "ground_state": {"method": "r²SCAN+U", "program": "dft", "energy_above_hull_meV_per_atom": 79, "band_gap_eV": 1.02, "magnetic_order": "ferrimagnetic", "kind_of_order_is_decided_in_this_method": false}, "notes_on_the_results": {"notes": ["With 2% less and more volume (steps of 0.02 in ln V), and the shape and atoms relaxed, in the same magnetic order, the pressure changes by +4.58 and −4.15 GPa, which is a bulk modulus of 218 GPa. Each 1% of volume changes a by 0.30% and c by 0.40%.", "The r²SCAN+U gap changes by +71 meV when squeezed and by −67 meV when stretched, so dE/d ln V is −3.43 eV and dE/dP is 15.7 meV per GPa.", "The least direct gap changes by +85 meV when squeezed and by −82 meV when stretched, so its dE/d ln V is −4.19 eV and its dE/dP is 19.2 meV per GPa.", "The integral of the spin density's size, which is 0.72 μB per atom, changes by −1.00% when squeezed and by +1.06% when stretched, so d ln m/d ln V is 0.51. The net moment doesn't change.", "The remaining notes are on the crystal's structure and ground state.", "The magnetic order is undecided, since the lowest states are too close to rank with confidence."]}, "run_times": {"this_property": ["r²SCAN+U relaxation in a fixed cell, 5 runs (10 atoms, 432 k-points, spin-polarised): from 15 s (2 steps) to 27 s (5 steps) on 16 vCPUs (AMD EPYC), summing to 1.7 min.", "r²SCAN+U single point with band energies, 3 runs (10 atoms, 432 k-points, bands at 41 k-points, spin-polarised): 11 to 15 s each on 16 vCPUs (AMD EPYC), summing to 39 s.", "Together these used 38 vCPU-minutes."]}}